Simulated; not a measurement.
{"formula": "C11H6Li2N6O", "space_group": "Ima2", "property": "electric field gradients and quadrupole couplings", "method": {"name": "r²SCAN+rVV10", "program": "dft", "known_error": "In our tests on 74 crystals, 83 quadrupole couplings of various elements lay typically 10% from the measured ones, and within 25% four times in five, though small ones can be far off."}, "notes": ["The gradients are for atoms at rest. Vzz is the tensor's principal value of largest size. A coupling is the size of eQVzz/h, for the isotope's tabulated quadrupole moment Q (Stone, IAEA, INDC(NDS)-0833, 2021). A site's number counts its element's sites in the structure's order.", "Our tests had no ²H, and no ¹⁴N in a molecule. Where water or a CH₃, NH₃ or NH₄ group turns, a measured coupling is an average, and can be far smaller.", "The remaining notes are on the crystal's structure and ground state.", "The gap in r²SCAN+rVV10 is typically 20 to 30% too narrow, by our tests."], "caution": "Some of these results are doubtful; see the notes after them.", "values": {"sites": {"Li1": {"Vzz_1e21_V_per_m2": 0.104, "asymmetry": 0.45, "isotope": "7Li", "quadrupole_coupling_size_MHz": 0.1, "highest_NQR_line_MHz": 0.052}, "Li2": {"Vzz_1e21_V_per_m2": 0.156, "asymmetry": 0.06, "isotope": "7Li", "quadrupole_coupling_size_MHz": 0.151, "highest_NQR_line_MHz": 0.075}, "C1": {"Vzz_1e21_V_per_m2": 6.07, "asymmetry": 0.31}, "C2": {"Vzz_1e21_V_per_m2": -0.87, "asymmetry": 0.69}, "C3": {"Vzz_1e21_V_per_m2": -3.34, "asymmetry": 0.03}, "C4": {"Vzz_1e21_V_per_m2": -3.46, "asymmetry": 0.07}, "C5": {"Vzz_1e21_V_per_m2": -0.84, "asymmetry": 0.78}, "C6": {"Vzz_1e21_V_per_m2": -4.6, "asymmetry": 0.0}, "C7": {"Vzz_1e21_V_per_m2": -4.56, "asymmetry": 0.0}, "C8": {"Vzz_1e21_V_per_m2": -3.51, "asymmetry": 0.08}, "C9": {"Vzz_1e21_V_per_m2": -3.42, "asymmetry": 0.02}, "O": {"Vzz_1e21_V_per_m2": -17.3, "asymmetry": 0.1, "isotope": "17O", "quadrupole_coupling_size_MHz": 10.7, "highest_NQR_line_MHz": 3.21}, "N1": {"Vzz_1e21_V_per_m2": -6.03, "asymmetry": 0.99, "isotope": "14N", "quadrupole_coupling_size_MHz": 2.98, "highest_NQR_line_MHz": 2.97}, "N2": {"Vzz_1e21_V_per_m2": -6.11, "asymmetry": 0.99, "isotope": "14N", "quadrupole_coupling_size_MHz": 3.02, "highest_NQR_line_MHz": 3.01}, "N3": {"Vzz_1e21_V_per_m2": 6.08, "asymmetry": 0.98, "isotope": "14N", "quadrupole_coupling_size_MHz": 3.01, "highest_NQR_line_MHz": 2.99}, "N4": {"Vzz_1e21_V_per_m2": -6.03, "asymmetry": 0.97, "isotope": "14N", "quadrupole_coupling_size_MHz": 2.98, "highest_NQR_line_MHz": 2.96}, "H1": {"Vzz_1e21_V_per_m2": 2.79, "asymmetry": 0.04, "isotope": "2H", "quadrupole_coupling_size_MHz": 0.193, "highest_NQR_line_MHz": 0.147}, "H2": {"Vzz_1e21_V_per_m2": 2.79, "asymmetry": 0.04, "isotope": "2H", "quadrupole_coupling_size_MHz": 0.193, "highest_NQR_line_MHz": 0.146}, "H3": {"Vzz_1e21_V_per_m2": 2.72, "asymmetry": 0.04, "isotope": "2H", "quadrupole_coupling_size_MHz": 0.188, "highest_NQR_line_MHz": 0.143}, "H4": {"Vzz_1e21_V_per_m2": 2.76, "asymmetry": 0.03, "isotope": "2H", "quadrupole_coupling_size_MHz": 0.191, "highest_NQR_line_MHz": 0.144}}}, "structure": {"cell": {"a": 7.938, "b": 11.326, "c": 14.631}, "sites": [["Li", "4b", 0.25, 0.1838, 0], ["Li", "4b", 0.25, 0.2161, 0.3062], ["C", "4b", 0.25, 0.0291, 0.8247], ["C", "4b", 0.25, 0.0209, 0.7225], ["C", "4b", 0.25, 0.5244, 0.9147], ["C", "4b", 0.25, 0.5353, 0.63], ["C", "4b", 0.25, 0.5847, 0.3754], ["C", "4b", 0.25, 0.6364, 0.6845], ["C", "4b", 0.25, 0.6293, 0.9653], ["C", "8c", 0.0977, 0.6827, 0.7156], ["C", "8c", 0.097, 0.6834, 0.9873], ["O", "4b", 0.25, 0.1244, 0.8652], ["N", "4b", 0.25, 0.0483, 0.0844], ["N", "4b", 0.25, 0.0624, 0.3727], ["N", "8c", 0.0292, 0.221, 0.2415], ["N", "8c", 0.0309, 0.2283, 0.5036], ["H", "4b", 0.25, 0.1066, 0.6893], ["H", "4b", 0.25, 0.5705, 0.4488], ["H", "8c", 0.14, 0.6368, 0.3551], ["H", "8c", 0.1407, 0.5308, 0.2007]], "relaxed_in": "r²SCAN+rVV10", "starting_structure": "a calculated one from the Materials Cloud three-dimensional crystals database, as copied in the data set Massive Atomic Diversity"}, "ground_state": {"method": "r²SCAN+rVV10", "program": "dft", "energy_above_hull_meV_per_atom": 317, "magnetic_order": "none"}, "notes_on_the_results": {"notes": ["By Löwdin's projections, N2's p orbital along the axis of Vzz holds 1.48 electrons, and the two across it 1.17 each on average; N3's p orbital along the axis of Vzz holds 1.09 electrons, and the two across it 1.37 each on average; N4's p orbital along the axis of Vzz holds 1.48 electrons, and the two across it 1.17 each on average. These counts move charge from anions to cations, so they compare only between sites with like neighbours, and to about 0.03 electron. In our tests such counts followed large changes of a gradient, but not always those of about 10%.", "Where the asymmetry is near 1, Vzz's sign and axis say little."]}, "run_times": {"this_property": ["r²SCAN+rVV10 single point with electric field gradients (52 atoms, 72 k-points): 32 s on 16 vCPUs (AMD EPYC).", "r²SCAN+rVV10 single point (52 atoms, 72 k-points): 40 s on 16 vCPUs (AMD EPYC).", "Together these used 19 vCPU-minutes."]}}